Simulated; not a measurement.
{"formula": "La2Au7Zn12", "space_group": "P-3", "property": "relaxed structure and formation energy", "method": {"name": "r²SCAN", "program": "our DFT code", "known_error": "On alloys and other crystals with few anions or none in our tests, it missed measured formation enthalpies by 0.05 eV per atom and volumes by 1.5% on average. Its competing phases and elements may have used any of our builds. Put on one zero, their energies agreed within 0.13 meV per atom in nine of ten, but about one magnetic run in fifty ended in another state."}, "notes": ["A learned potential took the relaxation's first steps, and DFT finished it. No distortion of lower symmetry was looked for, except any that an order of spins or orbitals brings, so the crystal may be unstable against one.", "The values with spin–orbit coupling rest on a further run, with no atom moved. All the others leave it out. In our tests on six compounds, our DFT code and VASP differed by 0.01 eV per atom on average in the coupling's effect on the formation energy.", "The hull is built from a list of measured and predicted phases of these elements, in the same method. Most of those were relaxed by a learned potential and then loosely by DFT, which in a few left the potential's cell as it was.", "In our tests the cohesive energies of 22 transition metals missed by 0.4 eV per atom on average, and a compound carries its elements' errors in proportion.", "The states at the Fermi level are averaged over about 0.1 eV.", "A label such as Au1 counts that element's sites, in the structure's order.", "The formation energy is relative to double hcp La, fcc Au and hcp Zn.", "Our list of phases has no other structure of this formula, so none was compared."], "structure": {"cell": {"a": 10.231, "c": 4.296}, "sites": [["La", "2d", "1/3", "2/3", 0.2521], ["Au", "1a", 0, 0, 0], ["Au", "6g", 0.1137, 0.4063, 0.7484], ["Zn", "6g", 0.0501, 0.6216, 0.752], ["Zn", "6g", 0.1278, 0.8615, 0.2556]], "relaxed_in": "r²SCAN", "before_relaxation": {"source": "a calculated one from the Alexandria database", "space_group": "P-3", "cell": {"a": 10.491, "c": 4.222}, "sites": [["La", "2d", "1/3", "2/3", 0.2528], ["Au", "1a", 0, 0, 0], ["Au", "6g", 0.1218, 0.4107, 0.7509], ["Zn", "6g", 0.0477, 0.6171, 0.7503], ["Zn", "6g", 0.1206, 0.8579, 0.2592]]}}, "values": {"formation_energy_eV_per_atom": -0.394, "energy_above_hull_meV_per_atom": 48, "cohesive_energy_eV_per_atom": 2.75, "band_gap_eV": 0.0, "states_at_fermi_level_per_eV_per_atom": 0.4, "unenhanced_sommerfeld_coefficient_mJ_per_K2_per_mol_of_atoms": 0.94, "density_g_per_cm3": 10.41, "volume_Å3_per_atom": 18.55, "magnetic_order": "none", "formation_energy_with_spin_orbit_eV_per_atom": -0.411, "band_gap_with_spin_orbit_eV": 0.0, "states_at_fermi_level_with_spin_orbit_per_eV_per_atom": 0.4, "dimensions_of_bonding": 3, "is_polar": false, "nearest_neighbours_Å": {"Au–Zn": 2.59, "La–Au": 3.27}, "neighbours": {"La": "6 Au (3 at 3.27 and 3 at 3.29 Å) and 12 Zn (6 at 3.45, 3 at 3.54 and 3 at 3.55 Å)", "Au1": "6 Zn at 2.60 Å", "Au2": "7 Zn at 2.59 to 2.69 Å and 2 La at 3.27 and 3.29 Å", "Zn1": "4 Au (1 at 2.59, 1 at 2.60 and 2 at 2.65 Å), 5 Zn (1 at 2.69, 2 at 3.04 and 2 at 3.06 Å) and 3 La (2 at 3.45 and 1 at 3.54 Å) [distorted cuboctahedron]", "Zn2": "4 Au at 2.60 to 2.69 Å, 7 Zn (1 at 2.69 and 6 at 3.04 to 3.22 Å) and 1 La at 3.55 Å"}, "shortest_distances_of_other_pairs_Å": {"Au–Au": 3.87}, "lowest_mixture_of_other_formulas": [{"formula": "LaAu4Zn9", "space_group": "I4/mcm", "share_of_atoms": 0.733, "formation_energy_eV_per_atom": -0.386, "structure_is_by_analogy": true}, {"formula": "La2Au6Zn3", "space_group": "R-3c", "share_of_atoms": 0.209, "formation_energy_eV_per_atom": -0.661, "structure_is_by_analogy": true}, {"formula": "LaAu2Zn9", "space_group": "I4_1/amd", "share_of_atoms": 0.057, "formation_energy_eV_per_atom": -0.356, "structure_is_from": "Alexandria"}], "energy_above_that_mixture_meV_per_atom": 48}, "notes_on_the_results": {"notes": ["The relaxed crystal is itself among the listed phases, one from Alexandria.", "No lower state came from starting with parallel spins."]}, "run_times": {"relaxation_and_ground_state": ["The learned potential PET-MAD, first guess at the structure, which DFT may not use (21 atoms): 12 s on 4 vCPUs (Intel Xeon).", "Our DFT code, r²SCAN single point, 2 runs (21 atoms): 36 s (24 k-points, spin-polarised) and 36 s (84 k-points, light settings) on 4 vCPUs (Intel Xeon).", "Our DFT code, r²SCAN single point, 3 runs (21 atoms): from 18 s (84 k-points, spin-polarised, light settings) to 31 s (300 k-points) on 16 vCPUs (Intel Xeon), summing to 74 s.", "Our DFT code, r²SCAN relaxation, 2 runs (21 atoms): 14 s (144 k-points, 5 steps) and 38 s (300 k-points, 4 steps) on 16 vCPUs.", "Our DFT code, r²SCAN single point with band energies (21 atoms, 144 k-points, bands at 116 k-points): 46 s on 16 vCPUs (Intel Xeon).", "Our DFT code, r²SCAN single point with density of states (21 atoms, 81 k-points, 648-point k-mesh for the density of states): 37 s on 16 vCPUs (Intel Xeon).", "Our DFT code, r²SCAN+SOC single point with density of states (21 atoms, 81 k-points, 648-point k-mesh for the density of states): 2.2 min on 16 vCPUs (Intel Xeon).", "Together these used 97 vCPU-minutes."]}}